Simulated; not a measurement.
{"formula": "La2MnNiSi4", "space_group": "Amm2", "property": "electric field gradients and quadrupole couplings", "method": {"name": "r²SCAN", "program": "our DFT code", "known_error": "In our tests on 74 crystals, none a known magnet or with a U, 83 quadrupole couplings lay typically 10% from the measured ones, but small ones can be far off, and in four salts with nearly degenerate d orbitals Fe's Mössbauer splittings were mostly 1.6 to 3 times too large."}, "notes": ["The gradients are for atoms at rest. Vzz is the tensor's principal value of largest size. A coupling is the size of eQVzz/h, for the isotope's tabulated quadrupole moment Q (Stone, IAEA, INDC(NDS)-0833, 2021). A site's number counts its element's sites in the structure's order.", "The gradient at Ni is less sure than the known error says. In our repeats of gradients over 0.3 × 10²¹ V/m² that passed our other checks, our DFT code's and VASP's sizes differed by over a quarter at 17 of 48 sites of Ni and 12 of 44 of Ir, against 4% of all others.", "The gradients are those of the magnetic state, whose order, uneven filling of the orbitals or slight distortion can give a site a gradient or an asymmetry that the structure's symmetry forbids. Where it makes a site's atoms differ, the largest is given. An NQR line leaves out the hyperfine field of that order, which would split it.", "The remaining notes are on the crystal's structure and ground state.", "r²SCAN can give a metal moments that are too large, or that the real one lacks, and can choose the wrong order."], "caution": "Some of these results are doubtful; see the notes after them.", "structure": {"cell": {"a": 4.127, "b": 4.245, "c": 17.173}, "sites": [["La", "2a", 0, 0, 0], ["La", "2b", 0.5, 0, 0.2074], ["Mn", "2a", 0, 0, 0.3528], ["Ni", "2b", 0.5, 0, 0.8546], ["Si", "2a", 0, 0, 0.6391], ["Si", "2a", 0, 0, 0.7834], ["Si", "2b", 0.5, 0, 0.4252], ["Si", "2b", 0.5, 0, 0.5672]], "relaxed_in": "r²SCAN", "starting_structure": "a calculated one from the Open Quantum Materials Database"}, "values": {"sites": {"La1": {"Vzz_1e21_V_per_m2": 1.84, "asymmetry": 0.34, "isotope": "139La", "quadrupole_coupling_size_MHz": 9.15, "highest_NQR_line_MHz": 1.94}, "La2": {"Vzz_1e21_V_per_m2": 1.26, "asymmetry": 0.22, "isotope": "139La", "quadrupole_coupling_size_MHz": 6.26, "highest_NQR_line_MHz": 1.33}, "Mn": {"Vzz_1e21_V_per_m2": -1.02, "asymmetry": 0.42, "Vzz_axis": "along c", "isotope": "55Mn", "quadrupole_coupling_size_MHz": 8.13, "highest_NQR_line_MHz": 2.36}, "Ni": {"Vzz_1e21_V_per_m2": -0.19, "asymmetry": 0.92, "isotope": "61Ni", "quadrupole_coupling_size_MHz": 0.737, "highest_NQR_line_MHz": 0.417}, "Si1": {"Vzz_1e21_V_per_m2": -2.85, "asymmetry": 0.65}, "Si2": {"Vzz_1e21_V_per_m2": 4.4, "asymmetry": 0.33}, "Si3": {"Vzz_1e21_V_per_m2": 3.85, "asymmetry": 0.85}, "Si4": {"Vzz_1e21_V_per_m2": -3.19, "asymmetry": 0.53}}}, "ground_state": {"method": "r²SCAN", "program": "our DFT code", "energy_above_hull_meV_per_atom": 42, "magnetic_order": "antiferromagnetic"}, "notes_on_the_results": {"notes": ["By Löwdin's projections, Mn's d orbitals hold 5.66 electrons, and dxy + dx²−y² − (dxz + dyz)/2 − dz² is −0.03, with z along the axis of Vzz. These counts move charge from anions to cations, so they compare only between sites with like neighbours, and to about 0.03 electron. A positive imbalance makes Vzz more positive, but uneven p orbitals, which aren't counted, often outweigh it.", "At La1, La2, Ni, Si1, Si2, Si3 and Si4, a coarser mesh of k-points may change the gradient by up to a quarter, or by 0.04 × 10²¹ V/m² where it is small.", "Where the asymmetry is near 1, Vzz's sign and axis say little."]}, "run_times": {"this_property": ["Our DFT code, r²SCAN single point with electric field gradients, 2 runs (16 atoms, spin-polarised): 74 s (288 k-points) and 1.7 min (648 k-points) on 16 vCPUs (AMD EPYC).", "Our DFT code, r²SCAN single point (16 atoms, 288 k-points, spin-polarised): 1.7 min on 16 vCPUs (Intel Xeon).", "Together these used 75 vCPU-minutes."]}}